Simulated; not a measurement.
{"formula": "GeS2", "space_group": "Fdd2", "property": "point defect", "of": {"defect": "F on S's site", "site": ["S", "16b", 0.0908, 0.2712, 0.4115]}, "method": {"name": "r²SCAN+rVV10 supercell at one k-point, searched from several starting structures in PBEsol, corrected for its size, and set against HSE06's band edges", "program": "VASP 6.6.1, with our DFT code for the band edges and the permittivity, and pydefect 0.10.1 for the correction"}, "notes": ["Charges from +1 to −1 were calculated, in a supercell of 54 atoms whose images lie 11.8 Å apart. There, at one mean-value k-point, away from Γ, VASP relaxed 13 defect structures with PBEsol, and then, with r²SCAN+rVV10, the best at each charge that the defect held. A relaxation stops, often at its first step in the second functional, once it is predicted to gain under 4 meV more in the first or 8 meV in the second, and that gain is counted. One that runs out of steps may have up to 50 meV left. The size correction (after Kumagai and Oba) uses a static permittivity of 5.3 to 8.5 by axis. Of three sites it is on the one that is lowest at a charge of +1, by 0.03 and 0.16 eV in PBEsol. Its other charges were started only there, and on another site its levels may differ.", "The remaining notes are on the crystal's structure and ground state.", "The gap in r²SCAN+rVV10 is typically 20 to 30% too narrow, by our tests."], "caution": "Some of these results are doubtful; see the notes after them.", "structure": {"cell": {"a": 11.762, "b": 22.524, "c": 6.885}, "sites": [["Ge", "8a", 0, 0, 0], ["Ge", "16b", 0.1243, 0.1124, 0.2664], ["S", "16b", 0.0497, 0.4258, 0.3032], ["S", "16b", 0.0595, 0.3716, 0.8175], ["S", "16b", 0.0908, 0.2712, 0.4115]], "relaxed_in": "r²SCAN+rVV10", "starting_structure": "a calculated one from the Materials Project"}, "values": {"host_band_gap_eV": 3.53, "stable_charges": [1, 0, -1], "transition_levels": [{"charges": "+1/0", "above_valence_band_eV": 1.79, "below_conduction_band_eV": 1.74}, {"charges": "0/-1", "above_valence_band_eV": 2.21, "below_conduction_band_eV": 1.32}], "formation_energy_with_fermi_level_at_valence_band_top_eV": {"+1": -0.62, "0": 1.17, "-1": 3.38}, "formation_energy_with_fermi_level_in_mid_gap_eV": 1.15, "growth_for_these_energies": {"favours_the_defect": "most", "chemical_potentials_from_elements_at_0_K_eV": {"F": -3.33, "S": -0.59}, "in_equilibrium_with": ["elemental Ge", "solid Ge₃F₈ from the Materials Project"]}, "unpaired_electrons": {"+1": 0, "0": 1, "-1": 0}, "capture_of_a_carrier": {"charge_before": 0, "captures": "hole", "zero_phonon_line_eV": 1.79, "relaxation_energy_eV": 0.94, "mean_phonon_energy_meV": 23, "huang_rhys_factor": 41.1, "classical_barrier_to_nonradiative_capture_eV": 0.19, "emission_peak_if_radiative_eV": 0.84, "emission_width_at_300_K_eV": 0.54}}, "ground_state": {"method": "r²SCAN+rVV10", "program": "our DFT code", "energy_above_hull_meV_per_atom": 6, "magnetic_order": "none"}, "notes_on_the_results": {"notes": ["Aligned by the mean electrostatic potential, HSE06's valence-band top lies 0.46 eV below r²SCAN+rVV10's, and its conduction-band bottom 0.31 eV above r²SCAN+rVV10's, whose gap is 2.75 eV with the supercell's settings. Unless it is said below, a deep level stays put while those edges move, so its depth changes by that edge's shift.", "At a charge of +1, it has 2 Ge at 1.95 to 2.00 Å, where S had 2 Ge at 2.22 Å, and lies 0.8 Å off the site. At a charge of 0, with one unpaired electron and 62% of the atoms' spin on one Ge and one S, it has 1 Ge at 1.77 Å, where S had 2 Ge at 2.22 Å (of which 1 Ge is now 2.67 Å away), and lies 0.5 Å off the site, and one S atom has moved 0.7 Å away from the defect's site. At a charge of −1, it has 1 Ge at 1.78 Å, where S had 2 Ge at 2.22 Å (of which 1 Ge is now 2.57 Å away), and lies 1.0 Å off the site, and one Ge atom has moved 0.7 Å off its site.", "At a charge of 0 the defect can capture a hole from the valence-band top, which frees 1.79 eV. The atoms then move, by 9.6 amu^½ Å in mass-weighted distance, and give 0.94 eV to phonons, so the emission peaks at 0.84 eV. Of that relaxation, 0.08 eV is the correction for the cell's size, mostly for the ions' polarisation beyond it. The motion and its forces are only those within the cell. By the forces that set off that motion, the phonons' mean energy is 23 meV, and so the Huang–Rhys factor is 41. That makes the band 0.35 eV wide at half its height in the cold, and 0.54 eV at 300 K. The two states' parabolas cross 0.19 eV up, which is the classical barrier to capture without light. Any error in HSE06's gap passes into these energies. Stiff modes rule the phonons' mean energy, so the Huang–Rhys factor is a lower bound. The hole is taken from its band's edge, though by this method it first traps itself in this crystal, by 0.17 eV, which would lower the zero-phonon line by as much. In our tests in GaN, this method's emission peaks were 0.15 to 0.9 eV too low.", "At a charge of −1 at least one starting structure didn't settle, or rearranged the whole cell, and is left out.", "F₂ is taken as no richer than at 1000 K and 1 bar, and all else is at 0 K. With the Fermi level less than 0.62 eV above the valence-band top, or less than 0.15 eV below the conduction-band bottom, its energy is below zero, so it would form until it had pushed the Fermi level back.", "Only the nearest neighbours are listed, so longer bonds may be left out. HSE06 often makes so wide a gap too narrow, by a few tenths of an eV or, in the widest, by over 2 eV, so levels may lie further from one edge or both than is given, and one just inside the true gap may be missed. The edges' error also passes into the formation energies of charged states, and of those with a shallow or localised carrier.", "The remaining notes are on the crystal's structure and ground state.", "The crystal's relaxation began in space group Pc with 36 atoms in the primitive cell, and ended within 0.03 Å of the higher symmetry of space group Fdd2.", "The crystal lies 6 meV per atom above another structure of this formula, a measured one (COD 1528803) in space group I-42d."], "on_the_method": {"known_error": "Twenty donors' levels were 0.15 eV from measured ones on average, but the seven deeper than 0.1 eV were 0.4 off and the worst 1.4; formation energies were 0.5 eV off for Schottky and Frenkel pairs, nearly all in halides, and a like calculation of neutral oxygen vacancies was 0.8 eV off."}}, "run_times": {"this_property": ["Our DFT code, r²SCAN single point, 2 runs (18 atoms): 14 s (20 k-points) and 30 s (96 k-points) on 4 vCPUs (AMD EPYC).", "Our DFT code, r²SCAN single point with band energies, 2 runs (18 atoms, 20 k-points): 13 s (bands at 37 k-points) and 17 s (bands at 55 k-points) on 16 vCPUs (AMD EPYC).", "Our DFT code, r²SCAN single point with band energies (18 atoms, 20 k-points, bands at 20 k-points): 24 s on 4 vCPUs (AMD EPYC).", "Our DFT code, HSE06 single point with band energies (18 atoms, 20 k-points, bands at 6 k-points): 32 min on 16 vCPUs (AMD EPYC).", "Our DFT code, r²SCAN single point with band energies (18 atoms, 63 k-points, bands at 4 k-points): 20 s on 4 vCPUs (AMD EPYC).", "Our DFT code, r²SCAN DFPT Γ-point phonons, permittivity and Born charges with their ground state (18 atoms, 32 k-points, further k-points of its own for the field's response): 71 s on 16 vCPUs (AMD EPYC).", "pydefect, finite-size charge corrections, 14 runs: 2 s each on 4 vCPUs (Intel Xeon), summing to 28 s.", "Its runs, timed or not, include those on the perfect crystal, and any on an element, but not those behind its hull of competing phases."]}}